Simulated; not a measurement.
{"formula": "Na2Pb3Te4", "space_group": "C2/m", "property": "band gap", "method": {"name": "HSE06, without phonons or spin–orbit coupling, but for the values that name the coupling", "program": "dft", "known_error": "In our tests on 56 compounds of Tl, Pb or Bi, HSE06 without spin–orbit coupling missed the measured gap by 0.5 eV on average, and was usually too wide."}, "notes": ["HSE06's band edges were sought on its k-mesh, at points where the ground state's bands lie at or near their edges, and where its own levels pointed to a narrower gap. So a place that symmetry doesn't fix is usually taken from those bands, and is only rough.", "The change that spin–orbit coupling makes to the gap is from HSE06 made self-consistent with it.", "In our tests on 16 gaps under 4 eV, HSE06 with the coupling was 0.2 eV narrower than measured on average, and it can be 1 eV narrower in an ionic crystal.", "Coordinates of k are in the reciprocal axes of the conventional cell."], "values": {"band_gap_eV": 1.74, "gap_type": "indirect", "valence_top_at": "zone-boundary point k = (1, 0, 0)", "conduction_bottom_at": "zone-boundary point k = (0, 0, 0.5)", "least_direct_gap_eV": 1.88, "least_direct_gap_at": "near k = (0, 0.24, 0.5)", "band_gap_with_spin_orbit_eV": 1.11, "least_direct_gap_with_spin_orbit_eV": 1.15}, "structure": {"cell": {"a": 15.314, "b": 4.662, "c": 11.935, "beta": 127.78}, "sites": [["Na", "4i", 0.361, 0, 0.6325], ["Pb", "2a", 0, 0, 0], ["Pb", "4i", 0.1881, 0, 0.7998], ["Te", "4i", 0.2418, 0, 0.3123], ["Te", "4i", 0.4048, 0, 0.0924]], "relaxed_in": "r²SCAN+rVV10", "starting_structure": "a calculated one from the Alexandria database"}, "ground_state": {"method": "r²SCAN+rVV10", "program": "dft", "energy_above_hull_meV_per_atom": 81, "band_gap_eV": 1.38, "band_gap_with_spin_orbit_eV": 0.93, "magnetic_order": "none"}, "run_times": {"this_property": ["HSE06 single point with band energies, 2 runs (9 atoms): 7 s (24 k-points, bands at 3 k-points) and 29 s (60 k-points, bands at 6 k-points) on 16 vCPUs.", "HSE06+SOC single point with band energies (9 atoms, 24 k-points, bands at 3 k-points): 70 s on 32 vCPUs (Intel Xeon).", "Together these used 47 vCPU-minutes."]}}